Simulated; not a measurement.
{"formula": "Tl2MnTe3O12", "space_group": "R-3m", "property": "refractive index and optical absorption", "method": {"name": "r²SCAN by independent particles, moved to HSE06's gap, without excitons, local fields, phonons or spin–orbit coupling", "program": "dft", "known_error": "We have no test on magnets, and in our tests on 54 other crystals with direct gaps over 1.2 eV, it missed the refractive index measured below the gap by 3% on average."}, "notes": ["In a magnet one shift for all transitions is crude, and those within an ion's own shell, which colour many such crystals, are missing. If p, d or f levels of Tl and Te form a band edge, spin–orbit coupling mixes them, which can brighten a weak or forbidden transition, though not one that parity forbids, and can shrink the spread between polarisations.", "The onsets share the error of HSE06's gap. In our tests on 44 magnetic insulators of 3d metals, HSE06 missed the measured gap, mostly an edge of absorption, by 0.7 eV on average, and was usually too wide.", "The remaining notes are on the crystal's structure and ground state.", "r²SCAN can choose the wrong magnetic order, or give one to a crystal that really has none."], "caution": "The crystal's structure or ground state is in some doubt; see the notes after the results.", "values": {"refractive_index_at_long_wavelengths": 2.12, "electronic_permittivity": 4.51, "refractive_index_at_589_nm": 2.21, "refractive_index_at_589_nm_by_polarisation": {"across c": 2.18, "along c": 2.27}, "birefringence_at_long_wavelengths": 0.071, "birefringence_at_589_nm": 0.091, "abbe_number": 16, "onset_of_direct_absorption_at_1_per_μm_eV": 3.28, "onset_above_band_gap_eV": 0.18, "onset_of_direct_absorption_at_10_per_μm_eV": 3.82, "direct_absorption_at_589_nm_per_μm": 0, "efficiency_of_an_ideal_solar_cell_0.5_μm_thick_by_direct_absorption_percent": 2.5}, "structure": {"cell": {"a": 7.149, "c": 17.007}, "sites": [["Tl", "6c", 0, 0, 0.365], ["Mn", "3a", 0, 0, 0], ["Te", "9d", 0.5, 0, 0.5], ["O", "18h", 0.1279, 0.8721, 0.9401], ["O", "18h", 0.1311, 0.8689, 0.1949]], "relaxed_in": "r²SCAN", "starting_structure": "a guess, made by putting other elements into another crystal's structure, and relaxing or resizing it with learned potentials"}, "ground_state": {"method": "r²SCAN", "program": "dft", "energy_above_hull_meV_per_atom": 0, "magnetic_order": "antiferromagnetic"}, "notes_on_the_results": {"notes": ["Every transition is moved up by 0.93 eV, which makes the least direct gap 3.10 eV, as in HSE06. That is also its band gap.", "The transition across r²SCAN's least direct gap is weak: its Kane energy 2|p|²/m is 0.02 eV, as a mean over polarisations (0.01 across c and 0.03 along c). The first transition at that point whose mean Kane energy is 1 eV or more lies 2.00 eV higher.", "Some polarisation reaches 1 per μm at 3.22 eV, and at 3.36 eV all of them do, a spread of 0.14 eV. By axis, it is first reached at 3.36 eV across c and 3.22 eV along c.", "Up to 10 eV, the mean ε₂, smoothed by 0.1 eV, has peaks of 3.4 at 5.4 eV and 5.1 at 8.7 eV.", "Sunlight (AM1.5G) offers 1.3 mA/cm² above the band gap of 3.10 eV, of which a film 500 nm thick on a mirror, with no reflection at its front, absorbs 1.0. With only the radiative loss of a perfect absorber with that gap, a film's efficiency would be 2.5%.", "The remaining notes are on the crystal's structure and ground state.", "The spins lie 7.0 Å or more apart and hardly couple, so they would be paramagnetic at all but the lowest temperatures.", "Without a U, the gap in r²SCAN of a compound with moments on an open d shell can be several times too narrow."]}, "run_times": {"this_property": ["HSE06 single point with band energies (36 atoms, 16 k-points, bands at 3 k-points, spin-polarised): 69 s on 32 vCPUs (Intel Xeon).", "r²SCAN single point with independent-particle optics (36 atoms, 98 k-points, 279 bands, k·p interpolation between the k-points, spin-polarised): 3.0 min on 16 vCPUs (Intel Xeon).", "r²SCAN single point with independent-particle optics (36 atoms, 98 k-points, 1 k-point for the optics, 61 empty bands, spin-polarised): 72 s on 16 vCPUs (Intel Xeon).", "Together these used 1.7 vCPU-hours."]}}